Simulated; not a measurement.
{"step": "N• + H₂ → N–H + H", "site": "a dangling bond on N, backed by two Si", "place": "3.1 Å into the amorphous Si₃N₄ from interface 1, Si(001) under Si₃N₄", "stack": "Si₃N₄ on Si(001)", "series": ["the step X• + H₂ → X–H + H (X is the site's own atom), at the dangling bonds in a stack of Si₃N₄ on Si(001)"], "model": "The clean cell has 253 atoms and is 11.5 × 11.5 Å in the plane. It repeats 19 Å of Si and 10 Å of amorphous Si₃N₄, with no vacuum. In the plane the Si has r²SCAN's lattice constant (a = 5.444 Å). The film is one small network of about 2.9 g/cm³, which stands in for the glass. 12% of its atoms are H, which its band edges and permittivity leave out. The channel's atoms with one, two and three bonds to N number 1, 6 and 2 at interface 1, and 2, 5 and 3 at interface 2. The cell has one twofold N atom and one fourfold N atom. The cell is one of 48 networks that were annealed by switching bonds under a model of springs, with 18 H atoms on chosen sorts of site. The learned potential PET-MAD relaxed the lowest, and r²SCAN chose among eight for a low energy, a clean gap, a small field in the channel and a usual density. The cell was aged until 47 anneals and pushes with PET-MAD proposed nothing that r²SCAN put 0.01 eV lower. r²SCAN then relaxed its atoms and its period. A real interface has many local structures, and this is only one.", "method": "Plane-wave PAW DFT in our DFT code, with waves that fade out about a cutoff of 510 eV and end at 561, the one k-point (¼, ¼, ¼) and 0.01 eV of Gaussian smearing. A model of springs sketched routes for this step, with its possible partners and the sides from which they meet. A learned potential followed those, and proposed 3 routes. The meta-GGA r²SCAN took a single point at each one's top, and relaxed the ends of each, with all atoms free in a fixed lattice. It ran a climbing-image nudged elastic band of five inner images on 2 of them, and the one with about the lowest top is given, with a preference for the named bonds and for low ends. The screened hybrid HSE06 then relaxed that route's ends and band again. The values in the double range-separated hybrid HISS and the long-range corrected hybrid LC-ωPBE are single points on HSE06's structures. The values in r²SCAN+rVV10 and the GGA RPBE are single points on r²SCAN's structures. The periodic images of each stage's fitted dipole are removed by this study's own model of layered dielectrics. Every functional's start, top and end were solved with a search for lower electronic states. This is one step at one site of one model, and another mechanism can be lower. The energies have no vibrations, tunnelling or temperature.", "known_errors": "Against 10 measured activation energies of H₂'s reaction with dangling bonds and of the H's loss, with zero-point terms, HSE06 was 0.35 eV off on average (16% of their size). That missed our marks, but beat predicting no change between like cases. The others' mean misses were: HISS 0.36 eV (17%), r²SCAN 0.39 eV (18%). At the Si and Ge of a channel, its barriers counted from H₂ in the gas were on average 0.33 eV too low (21%), and its energies to free an H atom 0.48 eV too high (18%). Some of the measured barriers count from H₂ dissolved in the oxide, which could move that first error by 0.1 eV (6%) either way. Those are all in Si, SiGe, SiC or SiO₂, and no other material's, passivant's or step's energy was checked. In 162 cases drawn at random, a wider search from another seed found a top over 0.1 eV lower in r²SCAN for 11, by up to 1.05 eV (65% of its barrier). In 124 cases, VASP's r²SCAN barrier on the same structures differed by 0.01 eV on average (0.9%). A site alone was relaxed once from the clean stack's structure, with no search for lower forms. ", "notes": ["In r²SCAN another route's start, with the reactants placed otherwise, lies 0.27 eV under this one's, so the barrier from there is that much higher.", "In r²SCAN another route's end, with the products placed otherwise, lies 0.13 eV under this one's, so the barrier from there is that much higher.", "In HSE06, HISS, r²SCAN, r²SCAN+rVV10 and RPBE the start has a hole in the stack's own bands, or on atoms further from the site. Its energy then may depend on this thin cell, so no barrier or reaction energy uses it.", "In LC-ωPBE the start has spin or a change of bonds elsewhere in the stack. Its energy then depends on this thin cell, so no barrier or reaction energy uses it."], "conventions": "The reaction energy is the end's less the start's. Each is this route's own local minimum, with the reactants or the products side by side, and their lowest form can lie well under it. Atoms keep their numbers in the clean stack, but for added ones and the site's own H, which follow those, and z runs across the layers. Each near atom is given in one periodic image, so a bond may cross the cell's edge. An IAO charge is an atom's charge in our DFT code's intrinsic atomic orbitals.", "bonds_in_HSE06": {"broken": ["H254–H255"], "formed": ["N149–H254"]}, "reverse_barrier_eV": {"HSE06": 0.63, "HISS": 0.75, "LC-ωPBE": 0.8, "r²SCAN": 0.52, "r²SCAN+rVV10": 0.53, "RPBE": 0.34}, "eV over the neutral dangling bond alone and H₂ in the gas": {"top": {"HSE06": 0.53, "HISS": 0.61, "LC-ωPBE": 0.62}, "end": {"HSE06": -0.09, "HISS": -0.15, "LC-ωPBE": -0.18}}, "eV over the neutral passivated site alone and a free H atom": {"top": {"HSE06": 0.84, "HISS": 0.95, "LC-ωPBE": 1.01, "r²SCAN": 0.53, "r²SCAN+rVV10": 0.45, "RPBE": 0.7}, "end": {"HSE06": 0.21, "HISS": 0.2, "LC-ωPBE": 0.21, "r²SCAN": 0.01, "r²SCAN+rVV10": -0.08, "RPBE": 0.36}}, "reaction_energy_between_the_separated_parts_eV": {"HSE06": -0.31, "HISS": -0.35, "LC-ωPBE": -0.39}, "paths": {"HSE06": {"distance_along_it_angstrom": [0.0, 0.67, 1.27, 1.92, 2.66, 3.37, 4.0], "uncorrected_energy_eV": [0.0, 0.24, 0.38, -0.05, -0.12, -0.22, -0.25], "lengths_angstrom": {"N149–H254": [2.03, 1.98, 1.38, 1.02, 1.02, 1.02, 1.02], "H254–H255": [0.75, 0.76, 0.86, 1.69, 2.0, 2.26, 2.34]}}, "r²SCAN": {"distance_along_it_angstrom": [0.0, 0.5, 1.05, 1.65, 2.31, 3.03, 3.67], "uncorrected_energy_eV": [0.0, 0.07, 0.54, 0.22, 0.16, 0.06, 0.02], "lengths_angstrom": {"N149–H254": [2.02, 1.86, 1.29, 1.03, 1.02, 1.02, 1.02], "H254–H255": [0.75, 0.75, 0.94, 1.62, 1.99, 2.23, 2.32]}}}, "hydrogen's_vibrations_in_r²SCAN": {"moving_atoms_with_all_others_held": ["H254", "H255"], "harmonic_modes_per_cm": {"start": [230, 416, 563, 712, 752, 4243], "top": ["1278i", 302, 393, 982, 1208, 1639], "end": [187, 308, 484, 571, 1129, 3328], "H₂ in the gas": [4437]}, "zero_point_energy_to_add_eV": {"barrier": {"H": -0.148, "D": -0.105}, "top_over_H₂_in_the_gas": {"H": 0.01, "D": 0.0}, "reverse_barrier": {"H": -0.092, "D": -0.065}, "reaction_energy": {"H": -0.056, "D": -0.04}}}, "rates": {"about": "Estimates as (kT/h) exp(−barrier/kT), with any zero-point term above, and with no entropy or tunnelling. They are for atoms that already lie as at that end, so the supply of a reactant isn't in them. A barrier under 0.15 eV has none, nor has a path with no top between its ends, or an end that is held or that lies over a dip. The isotope ratio is from the harmonic partition functions of the modes above. An error of 0.1 eV is a factor of 18 at 125 °C, and of 6 at 400 °C.", "reverse at 125 °C": {"log10_per_second": {"HSE06": 6.1, "HISS": 4.6, "LC-ωPBE": 4.0, "r²SCAN": 7.5, "r²SCAN+rVV10": 7.4, "RPBE": 9.8}, "spread_in_decades": 5.8, "rate_over_that_with_D_for_every_moving_H": 2.9}, "reverse at 400 °C": {"log10_per_second": {"HSE06": 9.1, "HISS": 8.2, "LC-ωPBE": 7.8, "r²SCAN": 9.9, "r²SCAN+rVV10": 9.9, "RPBE": 11.3}, "spread_in_decades": 3.5, "rate_over_that_with_D_for_every_moving_H": 2.1}}, "electrons_in_HSE06": {"gap of Si, eV": 1.13, "start": {"iao_charges": {"H254": 0.03, "H255": -0.07, "N149": -1.18}, "hirshfeld_spins": {"Si108": 0.02, "Si104": 0.02, "Si90": 0.02, "Si103": 0.02}}, "top": {"iao_charges": {"H254": 0.1, "H255": 0.0, "N149": -0.87}, "hirshfeld_spins": {"N149": 0.48, "H255": 0.23}, "localised orbitals over the valence edge of Si": [{"eV": 0.42, "spin": "down", "filling": 0.0, "largest_shares": {"N149": 0.41, "H255": 0.26, "H254": 0.09}}]}, "end": {"iao_charges": {"H254": 0.32, "H255": -0.05, "N149": -1.0}, "hirshfeld_spins": {"H255": 0.63, "N149": 0.1}}}, "ends_in_HSE06": {"start": [{"atom": "H254", "bonds_angstrom": {"H255": 0.75}}, {"atom": "H255", "bonds_angstrom": {"H254": 0.75}}, {"atom": "N149", "bonds_angstrom": {"Si190": 1.645, "Si159": 1.646}, "bond_angles_degrees": [125.0]}], "end": [{"atom": "H254", "bonds_angstrom": {"N149": 1.017}}, {"atom": "H255", "bonds_angstrom": {}}, {"atom": "N149", "bonds_angstrom": {"H254": 1.017, "Si190": 1.729, "Si159": 1.735}, "bond_angles_degrees": [113.1, 114.5, 125.5]}]}, "near_atoms_in_HSE06_angstrom": {"start": {"H255": [0.02, -0.49, 0.01], "H254": [-0.16, 0.02, -0.51], "N149": [0.23, 1.65, -1.64], "H148": [-2.0, 0.21, 1.08], "N236": [0.64, -1.5, 1.82], "H144": [0.08, -1.89, -1.55], "N147": [-2.14, 1.1, 1.56], "N232": [-2.19, -1.8, 0.79], "Si159": [1.87, 1.56, -1.6], "Si176": [-0.93, -2.11, 1.9], "N231": [-2.3, -0.57, -1.93], "N143": [-0.64, -2.61, -1.5], "Si166": [-2.13, -2.02, -0.93], "Si190": [-0.67, 2.85, -0.95], "N233": [2.55, 1.81, 0.07], "N253": [-0.38, 3.1, 0.83], "H128": [-0.34, 0.27, -3.37], "N141": [-2.42, 2.7, -1.24], "H142": [-2.45, 2.4, -2.22], "N127": [-0.81, -0.1, -4.2], "N227": [2.43, 2.38, -3.05], "N242": [-0.44, 4.45, -1.66], "H152": [0.07, 2.43, -4.05]}, "top, those over 0.1 Å from the start": {"H255": [0.0, 0.0, 0.0], "H254": [-0.03, 0.56, -0.66], "N149": [0.26, 1.58, -1.54], "Si159": [2.0, 1.52, -1.56], "H128": [-0.26, 0.11, -3.45], "H152": [0.41, 2.42, -4.28]}, "end, those over 0.1 Å from the start": {"H255": [-0.1, -0.13, -0.17], "H254": [-0.25, 1.03, -2.2], "N149": [0.23, 1.56, -1.47], "Si159": [1.96, 1.51, -1.56], "H128": [-0.04, -1.03, -4.32], "H142": [-2.42, 2.52, -2.26], "N127": [-0.77, -0.33, -4.4], "H152": [0.42, 2.38, -4.28]}}, "other_routes_in_r²SCAN": ["Its top lies 0.19 eV over the given one's."], "run_times": ["r²SCAN relaxation in our DFT code (253 atoms): 48 s on 16 vCPUs (AMD EPYC).", "r²SCAN single point with a search for lower states in our DFT code, 5 runs (252 to 254 atoms): 81 to 345 s each on 16 vCPUs (AMD EPYC, Intel Xeon).", "sketches of the reaction's routes from a model of springs: 3 s on 2 vCPUs (Intel Xeon).", "searches for saddles and their ends with a learned potential, and not DFT (254 atoms): 121 s on one shared H100.", "r²SCAN single point in our DFT code, 3 runs (254 atoms): 56 to 112 s each on 16 vCPUs (AMD EPYC, Intel Xeon).", "r²SCAN relaxation of a reaction's end in our DFT code, 7 runs (252 to 254 atoms): 151 to 980 s each on 16 vCPUs (AMD EPYC, Intel Xeon).", "r²SCAN elastic band in our DFT code, 2 runs (254 atoms): 2,497 to 3,334 s each on 16 vCPUs (AMD EPYC, Intel Xeon).", "HSE06 relaxation in our DFT code (253 atoms): 280 s on 16 vCPUs (AMD EPYC).", "HSE06 single point with a search for lower states in our DFT code (253 atoms): 389 s on 32 vCPUs (AMD EPYC).", "HSE06 relaxation of a reaction's end in our DFT code, 2 runs (254 atoms): 468 to 647 s each on 16 vCPUs (AMD EPYC).", "HSE06 elastic band in our DFT code (254 atoms): 313 s on one H100.", "HSE06 single point with a search for lower states in our DFT code, 4 runs (252 to 254 atoms): 31 to 39 s each on one H100.", "HSE06 relaxation of a reaction's end in our DFT code (252 atoms): 36 s on one H100.", "HISS single point with a search for lower states in our DFT code, 4 runs (252 to 254 atoms): 44 to 50 s each on one H100.", "HISS single point with a search for lower states in our DFT code (253 atoms): 376 s on 32 vCPUs (AMD EPYC).", "RPBE single point with a search for lower states in our DFT code, 5 runs (252 to 254 atoms): 83 to 314 s each on 16 vCPUs (AMD EPYC, Intel Xeon).", "r²SCAN+rVV10 single point with a search for lower states in our DFT code, 5 runs (252 to 254 atoms): 123 to 453 s each on 16 vCPUs (AMD EPYC, Intel Xeon).", "LC-ωPBE single point with a search for lower states in our DFT code, 4 runs (252 to 254 atoms): 64 to 172 s each on one H100.", "LC-ωPBE single point with a search for lower states in our DFT code (253 atoms): 68 s on one H200.", "r²SCAN displacements of hydrogen in our DFT code, 3 runs (254 atoms): 392 to 892 s each on 16 vCPUs (AMD EPYC, Intel Xeon)."]}